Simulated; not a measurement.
{"formula": "NiVSe4", "space_group": "P2/m", "property": "Bader charges", "method": {"name": "r²SCAN+rVV10, with Bader's analysis of the density", "program": "our DFT code", "known_error": "In our tests on over 100 crystals, our DFT code's and VASP's mean charges of an element differed by 0.01 e in the median, and by about 0.3 e at most, in perchlorates, where our DFT code's match a calculation with all the electrons."}, "notes": ["Sites are numbered by element in the order of the structure's list, and are given only where an element's atoms differ by 0.05 e or more.", "A Bader charge is not an oxidation state: in a salt it's usually smaller, and in an alloy it also counts how the atoms share the space.", "Our own script averages the atoms' charges, and gives any maximum of the density on a bond between two like atoms of a non-metal or metalloid to those atoms.", "Electrons between the atoms, as in an electride, count as an atom's unless the density has a maximum there.", "The remaining notes are on the crystal's structure and ground state.", "Without a U, r²SCAN+rVV10 can turn an insulating sulfide or selenide with moments into a metal, as r²SCAN did GaV₄S₈ in our tests, though most such metals had no gap in HSE06 either.", "r²SCAN+rVV10 can give a metal moments that are too large, or that the real one lacks, and can choose the wrong order."], "caution": "The crystal's structure or ground state is in some doubt; see the notes after the results.", "values": {"mean_charges_e": {"Ni": 0.53, "V": 1.41, "Se": -0.48}, "charges_of_unlike_sites_e": {"Se1": -0.54, "Se2": -0.42}, "mean_basin_volumes_Å3": {"Ni": 10.2, "V": 9.7, "Se": 25.5}}, "structure": {"cell": {"a": 6.02, "b": 3.413, "c": 6.209, "beta": 107.27}, "sites": [["Ni", "1a", 0, 0, 0], ["V", "1e", 0.5, 0.5, 0], ["Se", "2m", 0.2496, 0, 0.7547], ["Se", "2n", 0.2261, 0.5, 0.2333]], "relaxed_in": "r²SCAN+rVV10", "starting_structure": "a calculated one from the Alexandria database"}, "ground_state": {"method": "r²SCAN+rVV10", "program": "our DFT code", "energy_above_hull_meV_per_atom": 70, "magnetic_order": "ferromagnetic", "kind_of_order_is_decided_in_this_method": false}, "notes_on_the_results": {"notes": ["The remaining notes are on the crystal's structure and ground state.", "The magnetic order is undecided, since the lowest states are too close to rank with confidence."]}, "run_times": {"this_property": ["Our DFT code, r²SCAN+rVV10 single point with Bader charges (6 atoms, 768 k-points, spin-polarised): 62 s on 16 vCPUs (Intel Xeon)."]}}